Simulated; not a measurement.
{"series": "Ions by the loss of Me from MMe3(SiMe3), in the gas", "what_changes": "the central atom, M", "about": "These values are gathered from the members' own records, and the series may have further members that aren't given here. A pair of members is compared in the methods that have both. The methods disagree on it if two put it in opposite orders, each by more than any stated margin, and it's otherwise too close to tell if one is within that margin. Signs are counted likewise. A percentage is null where the mean size is within the margin. Agreement between methods doesn't show that they're right.", "quantities": [{"quantity": "the threshold at 0 K of dissociative attachment, with the electron on what is lost, in eV", "methods_and_checks": ["A threshold is the least energy that an electron has to bring for the parts at rest, with no barrier or resonance calculated, and a negative one means that the step gives out energy. Single points in PySCF, in a triple-zeta basis with diffuse functions (quadruple zeta for CCSD(T)), on ωB97X-D3(BJ) structures, with a shared spin–orbit shift and, unless the value is vertical, zero-point energy. A member may never have been made. Each ion has the lowest form that any start reached. Other isomers weren't searched for, and may lie lower. Thresholds of attachment aren't checked against measurements."], "members": [{"member": "e⁻ + Si2Me6 → SiMe2(SiMe3) + CH3⁻", "ωB97M-V": 3.76, "PBE0-D3(BJ)": 3.67, "r²SCAN-D4": 3.55, "B2GP-PLYP-D3(BJ)": 3.7, "CCSD(T)": 3.69}, {"member": "e⁻ + GeMe3(SiMe3) → GeMe2(SiMe3) + CH3⁻", "ωB97M-V": 3.22, "PBE0-D3(BJ)": 3.25, "r²SCAN-D4": 3.12, "B2GP-PLYP-D3(BJ)": 3.28}, {"member": "e⁻ + SnMe3(SiMe3) → SnMe2(SiMe3) + CH3⁻", "ωB97M-V": 2.84, "PBE0-D3(BJ)": 2.86, "r²SCAN-D4": 2.72, "B2GP-PLYP-D3(BJ)": 2.86}], "agreement": {"margin": 0.05, "all methods": {"on_each_member's_sign": {"agree": 3, "disagree": 0}, "on_each_pair's_order": {"agree": 3, "disagree": 0}}, "PBE0-D3(BJ) against ωB97M-V": {"on_each_member's_sign": {"agree": 3, "disagree": 0}, "on_each_pair's_order": {"agree": 3, "disagree": 0}, "mean_difference": -0.0133, "mean_absolute_difference_as_percent_of_the_mean_size": 1.4, "mean_absolute_difference_in_changes_between_members_as_percent_of_their_mean_size": 13.0}, "r²SCAN-D4 against ωB97M-V": {"on_each_member's_sign": {"agree": 3, "disagree": 0}, "on_each_pair's_order": {"agree": 3, "disagree": 0}, "mean_difference": -0.143, "mean_absolute_difference_as_percent_of_the_mean_size": 4.4, "mean_absolute_difference_in_changes_between_members_as_percent_of_their_mean_size": 12.0}, "B2GP-PLYP-D3(BJ) against ωB97M-V": {"on_each_member's_sign": {"agree": 3, "disagree": 0}, "on_each_pair's_order": {"agree": 3, "disagree": 0}, "mean_difference": 0.00667, "mean_absolute_difference_as_percent_of_the_mean_size": 1.4, "mean_absolute_difference_in_changes_between_members_as_percent_of_their_mean_size": 13.0}}}, {"quantity": "the threshold at 0 K of dissociative ionisation, in eV", "methods_and_checks": ["A threshold is the least energy that an electron has to bring for the parts at rest, with no barrier or resonance calculated, and a negative one means that the step gives out energy. Single points in PySCF, in a triple-zeta basis with diffuse functions (quadruple zeta for CCSD(T)), on ωB97X-D3(BJ) structures, with a shared spin–orbit shift and, unless the value is vertical, zero-point energy. A member may never have been made. Each ion has the lowest form that any start reached. Other isomers weren't searched for, and may lie lower. The check that follows covers only the members that are marked as within it. On 16 measured thresholds of dissociative ionisation (of halomethanes, three hydrides and three carbonyls), ωB97M-V is off by a mean of 0.25 eV (2.1%), which passes the limit of 3% that was set beforehand, as do its trends."], "members": [{"member": "e⁻ + Si2Me6 → SiMe2(SiMe3)⁺ + CH3 + 2 e⁻", "ωB97M-V": 9.74, "PBE0-D3(BJ)": 9.7, "r²SCAN-D4": 9.59, "B2GP-PLYP-D3(BJ)": 9.69, "CCSD(T)": 9.88}, {"member": "e⁻ + GeMe3(SiMe3) → GeMe2(SiMe3)⁺ + CH3 + 2 e⁻", "ωB97M-V": 9.25, "PBE0-D3(BJ)": 9.2, "r²SCAN-D4": 9.11, "B2GP-PLYP-D3(BJ)": 9.24}, {"member": "e⁻ + SnMe3(SiMe3) → SnMe2(SiMe3)⁺ + CH3 + 2 e⁻", "ωB97M-V": 8.84, "PBE0-D3(BJ)": 8.73, "r²SCAN-D4": 8.63, "B2GP-PLYP-D3(BJ)": 8.76}], "agreement": {"margin": 0.05, "all methods": {"on_each_member's_sign": {"agree": 3, "disagree": 0}, "on_each_pair's_order": {"agree": 3, "disagree": 0}}, "PBE0-D3(BJ) against ωB97M-V": {"on_each_member's_sign": {"agree": 3, "disagree": 0}, "on_each_pair's_order": {"agree": 3, "disagree": 0}, "mean_difference": -0.0667, "mean_absolute_difference_as_percent_of_the_mean_size": 0.7, "mean_absolute_difference_in_changes_between_members_as_percent_of_their_mean_size": 7.8}, "r²SCAN-D4 against ωB97M-V": {"on_each_member's_sign": {"agree": 3, "disagree": 0}, "on_each_pair's_order": {"agree": 3, "disagree": 0}, "mean_difference": -0.167, "mean_absolute_difference_as_percent_of_the_mean_size": 1.8, "mean_absolute_difference_in_changes_between_members_as_percent_of_their_mean_size": 7.8}, "B2GP-PLYP-D3(BJ) against ωB97M-V": {"on_each_member's_sign": {"agree": 3, "disagree": 0}, "on_each_pair's_order": {"agree": 3, "disagree": 0}, "mean_difference": -0.0467, "mean_absolute_difference_as_percent_of_the_mean_size": 0.5, "mean_absolute_difference_in_changes_between_members_as_percent_of_their_mean_size": 7.8}}}, {"quantity": "the threshold at 0 K of dissociative attachment, with the electron on what remains, in eV", "methods_and_checks": ["A threshold is the least energy that an electron has to bring for the parts at rest, with no barrier or resonance calculated, and a negative one means that the step gives out energy. Single points in PySCF, in a triple-zeta basis with diffuse functions (quadruple zeta for CCSD(T)), on ωB97X-D3(BJ) structures, with a shared spin–orbit shift and, unless the value is vertical, zero-point energy. A member may never have been made. Each ion has the lowest form that any start reached. Other isomers weren't searched for, and may lie lower. Thresholds of attachment aren't checked against measurements."], "members": [{"member": "e⁻ + Si2Me6 → SiMe2(SiMe3)⁻ + CH3", "ωB97M-V": 2.62, "PBE0-D3(BJ)": 2.62, "r²SCAN-D4": 2.46, "B2GP-PLYP-D3(BJ)": 2.61, "CCSD(T)": 2.55}, {"member": "e⁻ + GeMe3(SiMe3) → GeMe2(SiMe3)⁻ + CH3", "ωB97M-V": 1.91, "PBE0-D3(BJ)": 1.94, "r²SCAN-D4": 1.74, "B2GP-PLYP-D3(BJ)": 1.93}, {"member": "e⁻ + SnMe3(SiMe3) → SnMe2(SiMe3)⁻ + CH3", "ωB97M-V": 1.26, "PBE0-D3(BJ)": 1.25, "r²SCAN-D4": 1.03, "B2GP-PLYP-D3(BJ)": 1.19}], "agreement": {"margin": 0.05, "all methods": {"on_each_member's_sign": {"agree": 3, "disagree": 0}, "on_each_pair's_order": {"agree": 3, "disagree": 0}}, "PBE0-D3(BJ) against ωB97M-V": {"on_each_member's_sign": {"agree": 3, "disagree": 0}, "on_each_pair's_order": {"agree": 3, "disagree": 0}, "mean_difference": 0.00667, "mean_absolute_difference_as_percent_of_the_mean_size": 0.7, "mean_absolute_difference_in_changes_between_members_as_percent_of_their_mean_size": 2.9}, "r²SCAN-D4 against ωB97M-V": {"on_each_member's_sign": {"agree": 3, "disagree": 0}, "on_each_pair's_order": {"agree": 3, "disagree": 0}, "mean_difference": -0.187, "mean_absolute_difference_as_percent_of_the_mean_size": 9.7, "mean_absolute_difference_in_changes_between_members_as_percent_of_their_mean_size": 5.1}, "B2GP-PLYP-D3(BJ) against ωB97M-V": {"on_each_member's_sign": {"agree": 3, "disagree": 0}, "on_each_pair's_order": {"agree": 3, "disagree": 0}, "mean_difference": -0.02, "mean_absolute_difference_as_percent_of_the_mean_size": 1.7, "mean_absolute_difference_in_changes_between_members_as_percent_of_their_mean_size": 6.6}}}]}